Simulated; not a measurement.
{"property": "hyperfine couplings of a paramagnetic defect, as ESR and ENDOR would see them", "host": "rutile SnO₂", "formula": "SnO2", "defect": "C on a site of O", "symbol": "C_O", "charge": -1, "spin_S": "1/2", "method": "Every coupling is calculated by DFT, and not measured, in the plane-wave PAW program VASP 6.6.1 (a patched build), with the tensors as in Szász, Hornos, Marsman and Gali (Phys. Rev. B 88, 075202). Each is under its method's name: the screened hybrid HSE06; DD-PBE0, an unscreened hybrid with a share of 1/ε∞ = 0.243 of exact exchange (with ε∞ from r²SCAN in our DFT code); the meta-GGA r²SCAN; or the GGA PBEsol. With less exact exchange a trapped carrier tends to spread further. The cell has 120 sites, on r²SCAN's lattice from our DFT code, with one mean-value k-point, a cutoff of 400 eV and the PAW files C, O and Sn_d_GW. The starting structure and the spin came from an earlier search over sites, shapes and spins, in r²SCAN and HSE06 in our DFT code. HSE06 relaxed it at that spin, aiming at forces under 0.05 eV/Å. Each method was then made self-consistent at that one structure and spin, from HSE06's orbitals. To show the one k-point's error, which is probably smaller in the hybrids, PBEsol was also run on a 2×2×2 Monkhorst–Pack mesh. The contact term includes VASP's perturbative term for the core's polarisation at C and O, which VASP finds with a GGA's potential in every method. It leaves out the frozen core's polarisation at Sn. The calculation is scalar-relativistic, with no spin–orbit coupling, and so has no g shift and no orbital term. It has no vibrations either. Nuclear spins, moments and abundances are from EasySpin's table, after Stone (IAEA INDC(NDS)-0658 and 0650).", "lab_check": "For nuclei other than transition-metal guests' own, the method passed its check against 73 measured couplings of 45 centres: HSE06's median error in a coupling's size was 7%, with 65 within 30%. DD-PBE0's was 7%, r²SCAN's 10% and PBEsol's 19%. HSE06's median error in 16 measured quadrupole couplings' sizes was 8%, and 58 of 71 centres had the point group of their source's model. Signs weren't checked, and many of the measured values were read from abstracts or from others' tables. Another 8 measured centres have no finished calculation.", "known_error": "In tests in HSE06 on a few centres, the largest coupling of the atom with the most spin changed by up to 7% in a cell twice as large (5 centres, in SiC, AlN, Si₃N₄ and HfO₂), by up to 3% with a higher cutoff and finer grids (9 centres), and by under 1% when relaxed further (10). In the first two of those tests, weaker couplings changed by up to 11% and 6%. All of those were at the Γ point. For five more centres in smaller cells of InGaZnO₄, In₂O₃ and ZnO, three of them at a mean-value point, the higher cutoff and finer grids changed none by over 4%. In narrower gaps the spin reaches further, and the errors are larger: for Se⁺ in Si, in PBEsol, 512 sites on a mesh changed the nearest Si's coupling by about 20%, and a weaker one by over a factor of two. Each PAW file was tested on a few small radicals or free ions, against all-electron X2C in PySCF in the same functional, with the coupling's operator by our own code. Each isotope below has VASP's error in a for the worst test with s-like spin, and for the worst with pure p or d spin, whose a comes from polarisation alone, where there was such a test. Those errors are percentages of the all-electron HSE06 value, and a positive one lies on the side away from zero. With p or d spin, much of r²SCAN's and PBEsol's difference from HSE06 in a is this error in the core's treatment, so b and the atoms' spins compare the functionals more fairly. The field gradients weren't tested in that way. Quadrupole couplings of B, Zn, Ga, Ge and In may be somewhat off. Searching 61 defects again, with three times the random moves, found a lower state at 7 of their 183 stable charges (4%).", "definitions": "Couplings are for H = S·A·I, with the state's whole spin S, and include the sign of the isotope's magnetic moment. The isotropic part a is the contact term. The axial part b is half of the dipolar principal value of largest size, so an axial tensor has a + 2b along its axis and a − b across it. At g = 2, 28.0 MHz splits a line by 1 mT. Vzz is the electric field gradient's principal value of largest size, and η is |Vxx − Vyy|/|Vzz|. In the methods other than HSE06, b and Vzz are from the principal values whose axes lie nearest to HSE06's. An atom's spin is the net spin, in electrons, of all the space that is nearer to it than to any other atom, so a vacancy's is shared among its neighbours. The parts by angular momentum are those within its PAW sphere, which misses much of a diffuse orbital and can take in some of a neighbour's. Places are in Å from the defect's middle. They and the axes are in the Cartesian frame of the primitive cell below. A small v is a vacancy.", "structure_in_HSE06": {"in_words": "One C lies on a 3-fold site of O, with 3 Sn at 2.06 to 2.08 Å.", "atoms_as_element_x_y_z_spin": ["C 0.00 0.00 0.00 0.89", "Sn -1.46 -1.46 0.00 0.00", "Sn 0.94 0.94 1.60 0.00", "Sn 0.94 0.94 -1.60 0.00", "O 1.92 1.93 0.00 0.00"]}, "spin_on_all_atoms_by_element": {"HSE06": {"C": 0.89, "O": 0.11, "Sn": 0.01}, "DD-PBE0": {"C": 0.88, "O": 0.11, "Sn": 0.01}, "r²SCAN": {"C": 0.89, "O": 0.12, "Sn": 0.0}, "PBEsol": {"C": 0.84, "O": 0.14, "Sn": 0.01}, "PBEsol on the mesh": {"C": 0.83, "O": 0.15, "Sn": 0.02}}, "isotopes": {"¹³C": {"I": "1/2", "γ/2π_MHz/T": 10.708, "natural_abundance_percent": 1.07, "tests_on_radicals": {"with s-like spin": {"all_electron_a_in_HSE06_MHz": 288, "VASP's_error_percent": {"HSE06": 1, "r²SCAN": 9, "PBEsol": 5}}, "with pure p spin": {"all_electron_a_in_HSE06_MHz": 83.2, "VASP's_error_percent": {"HSE06": 5, "r²SCAN": 40, "PBEsol": 19}}, "VASP's_error_in_b_in_HSE06_percent": 3}}, "¹¹⁹Sn": {"I": "1/2", "γ/2π_MHz/T": -15.966, "natural_abundance_percent": 8.59, "tests_on_radicals": {"with s-like spin": {"all_electron_a_in_HSE06_MHz": -4108, "VASP's_error_percent": {"HSE06": -2, "r²SCAN": -3, "PBEsol": 4}}, "with pure p spin": {"all_electron_a_in_HSE06_MHz": -1134, "VASP's_error_percent": {"HSE06": -9, "r²SCAN": -22, "PBEsol": 8}}, "VASP's_error_in_b_in_HSE06_percent": 0}}, "¹⁷O": {"I": "5/2", "γ/2π_MHz/T": -5.774, "Q_barn": -0.0256, "natural_abundance_percent": 0.038, "tests_on_radicals": {"with s-like spin": {"all_electron_a_in_HSE06_MHz": -275, "VASP's_error_percent": {"HSE06": 3, "r²SCAN": 15, "PBEsol": 6}}, "with pure p spin": {"all_electron_a_in_HSE06_MHz": -58.8, "VASP's_error_percent": {"HSE06": 5, "r²SCAN": 69, "PBEsol": 19}}, "VASP's_error_in_b_in_HSE06_percent": 2}}}, "about_the_shells": "No symmetry was imposed on the runs. The approximate point group has those of the crystal's operations that keep the nearby atoms within 0.07 Å (0.2 Å in a flexible network, if its bonds match), and the main spins and their couplings within 15%, in HSE06 or on a mesh if one was run. Spins and tensors are averaged over it, since the supercell and its k-point often have less symmetry than the defect. Where they split like nuclei by more than that, the group found is too low. A shell is the nuclei of one element that lie about as far from the defect's middle and whose principal values match within about 5% of the largest, by symmetry or by chance. Its values are their mean, and its place, neighbours and axis are those of one of them. Only the defect's own atoms, those with the most spin and the most strongly coupled are given, and none that lies nearly as close to the defect's image in the next cell. The values are for one frozen structure, whose spin can be gathered on fewer atoms than ESR finds. A real centre that hops or tunnels between like distortions shows their average, and one on another of the host's sites may differ.", "approximate_point_group": "C2v", "shells": [{"nucleus": "¹³C", "count": 1, "role": "the defect's own and the one with the most spin in HSE06", "place_Å": "0.00 0.00 0.00", "neighbours": "3 Sn at 2.06 to 2.08 Å", "spin_on_each_atom": {"HSE06": 0.885, "DD-PBE0": 0.884, "r²SCAN": 0.885, "PBEsol": 0.844, "PBEsol on the mesh": 0.834}, "spin_in_its_sphere_in_HSE06": {"s": 0.027, "p": 0.415}, "isotropic_a_MHz": {"HSE06": 87.7, "DD-PBE0": 87.4, "r²SCAN": 161, "PBEsol": 75.4, "PBEsol on the mesh": 74.6}, "core's_part_of_a_in_HSE06_MHz": -85.6, "axial_b_MHz": {"HSE06": 71.7, "DD-PBE0": 71.7, "r²SCAN": 73.1, "PBEsol": 68.1, "PBEsol on the mesh": 67.2}, "principal_values_in_HSE06_MHz": [231, 16.5, 15.4], "axis_of_b_in_HSE06": "0.71 -0.71 0.00"}, {"nucleus": "¹¹⁹Sn", "count": 3, "place_Å": "0.94 0.94 -1.60", "from_the_nearest_atom_with_the_most_spin_Å": 2.08, "neighbours": "5 O at 2.06 to 2.12 Å and 1 C at 2.08 Å", "spin_on_each_atom": {"HSE06": 0.002, "DD-PBE0": 0.002, "r²SCAN": 0.0, "PBEsol": 0.003, "PBEsol on the mesh": 0.003}, "spin_in_its_sphere_in_HSE06": {"s": -0.013, "p": -0.004, "d": 0.009, "f": 0.006}, "isotropic_a_MHz": {"HSE06": 664, "DD-PBE0": 660, "r²SCAN": 735, "PBEsol": 628, "PBEsol on the mesh": 617}, "axial_b_MHz": {"HSE06": -13.1, "DD-PBE0": -13.0, "r²SCAN": -13.5, "PBEsol": -12.0, "PBEsol on the mesh": -12.2}, "principal_values_in_HSE06_MHz": [689, 666, 638]}, {"nucleus": "¹¹⁹Sn", "count": 1, "place_Å": "3.33 3.34 0.00", "from_the_nearest_atom_with_the_most_spin_Å": 4.72, "neighbours": "6 O at 1.99 to 2.08 Å", "spin_on_each_atom": {"HSE06": -0.001, "DD-PBE0": -0.001, "r²SCAN": -0.001, "PBEsol": -0.001, "PBEsol on the mesh": -0.001}, "spin_in_its_sphere_in_HSE06": {"s": -0.001}, "isotropic_a_MHz": {"HSE06": 38.8, "DD-PBE0": 39.3, "r²SCAN": 52.8, "PBEsol": 52.8, "PBEsol on the mesh": 52.8}, "axial_b_MHz": {"HSE06": 0.74, "DD-PBE0": 0.75, "r²SCAN": 0.88, "PBEsol": 0.67, "PBEsol on the mesh": 0.61}, "principal_values_in_HSE06_MHz": [40.3, 38.2, 37.9], "axis_of_b_in_HSE06": "0.71 0.71 0.00"}, {"nucleus": "¹¹⁹Sn", "count": 4, "caution": "Some of these results are doubtful; see the notes after them.", "place_Å": "-1.45 3.34 3.20", "from_the_nearest_atom_with_the_most_spin_Å": 4.85, "neighbours": "6 O at 2.03 to 2.07 Å", "spin_on_each_atom": {"HSE06": 0.001, "DD-PBE0": 0.001, "r²SCAN": 0.001, "PBEsol": 0.001, "PBEsol on the mesh": 0.001}, "spin_in_its_sphere_in_HSE06": {"p": 0.001}, "isotropic_a_MHz": {"HSE06": -24.1, "DD-PBE0": -23.8, "r²SCAN": -29.0, "PBEsol": -39.0, "PBEsol on the mesh": -64.9}, "axial_b_MHz": {"HSE06": -1.57, "DD-PBE0": -1.59, "r²SCAN": -1.68, "PBEsol": -1.84, "PBEsol on the mesh": -1.78}, "principal_values_in_HSE06_MHz": [-27.2, -22.6, -22.4], "axis_of_b_in_HSE06": "-0.54 0.37 0.75", "notes_on_the_results": {"caution": ["Between the one k-point and the mesh, PBEsol differs by over a third in this shell's largest hyperfine coupling, so every method is rough there."]}}, {"nucleus": "¹⁷O", "count": 4, "place_Å": "-0.51 2.47 -1.62", "from_the_nearest_atom_with_the_most_spin_Å": 3.0, "neighbours": "3 Sn at 2.03 to 2.10 Å", "spin_on_each_atom": {"HSE06": 0.016, "DD-PBE0": 0.016, "r²SCAN": 0.016, "PBEsol": 0.019, "PBEsol on the mesh": 0.018}, "spin_in_its_sphere_in_HSE06": {"s": 0.001, "p": 0.009}, "isotropic_a_MHz": {"HSE06": -9.48, "DD-PBE0": -9.4, "r²SCAN": -9.68, "PBEsol": -9.08, "PBEsol on the mesh": -9.93}, "core's_part_of_a_in_HSE06_MHz": 1.42, "axial_b_MHz": {"HSE06": -2.37, "DD-PBE0": -2.37, "r²SCAN": -2.61, "PBEsol": -2.68, "PBEsol on the mesh": -2.53}, "principal_values_in_HSE06_MHz": [-14.2, -7.29, -6.93], "axis_of_b_in_HSE06": "0.03 0.83 -0.56", "quadrupole_coupling_eQVzz/h_MHz": {"HSE06": 6.39, "DD-PBE0": 6.38, "r²SCAN": 6.13, "PBEsol": 6.26, "PBEsol on the mesh": 6.21}, "η_in_HSE06": 0.14}, {"nucleus": "¹⁷O", "count": 1, "place_Å": "1.92 1.93 0.00", "from_the_nearest_atom_with_the_most_spin_Å": 2.72, "neighbours": "3 Sn at 1.99 to 2.12 Å", "spin_on_each_atom": {"HSE06": 0.002, "DD-PBE0": 0.002, "r²SCAN": 0.002, "PBEsol": 0.006, "PBEsol on the mesh": 0.007}, "spin_in_its_sphere_in_HSE06": {"s": -0.001, "p": 0.001}, "isotropic_a_MHz": {"HSE06": 7.3, "DD-PBE0": 7.29, "r²SCAN": 7.88, "PBEsol": 6.91, "PBEsol on the mesh": 6.68}, "core's_part_of_a_in_HSE06_MHz": 0.37, "axial_b_MHz": {"HSE06": -1.38, "DD-PBE0": -1.38, "r²SCAN": -1.57, "PBEsol": -1.89, "PBEsol on the mesh": -1.97}, "principal_values_in_HSE06_MHz": [9.23, 8.12, 4.55], "axis_of_b_in_HSE06": "0.71 -0.71 0.00", "quadrupole_coupling_eQVzz/h_MHz": {"HSE06": 5.83, "DD-PBE0": 5.81, "r²SCAN": 5.55, "PBEsol": 5.67, "PBEsol on the mesh": 5.65}, "η_in_HSE06": 0.19}, {"nucleus": "¹⁷O", "count": 4, "place_Å": "-0.57 -2.44 1.65", "from_the_nearest_atom_with_the_most_spin_Å": 3.0, "neighbours": "3 Sn at 2.04 to 2.11 Å", "spin_on_each_atom": {"HSE06": 0.007, "DD-PBE0": 0.007, "r²SCAN": 0.007, "PBEsol": 0.009, "PBEsol on the mesh": 0.009}, "spin_in_its_sphere_in_HSE06": {"p": 0.005}, "isotropic_a_MHz": {"HSE06": -1.51, "DD-PBE0": -1.45, "r²SCAN": -1.42, "PBEsol": -1.19, "PBEsol on the mesh": -1.46}, "core's_part_of_a_in_HSE06_MHz": 0.79, "axial_b_MHz": {"HSE06": -1.48, "DD-PBE0": -1.48, "r²SCAN": -1.63, "PBEsol": -1.84, "PBEsol on the mesh": -1.83}, "principal_values_in_HSE06_MHz": [-4.46, -0.21, 0.15], "axis_of_b_in_HSE06": "0.49 0.62 -0.62", "quadrupole_coupling_eQVzz/h_MHz": {"HSE06": 6.49, "DD-PBE0": 6.47, "r²SCAN": 6.23, "PBEsol": 6.33, "PBEsol on the mesh": 6.28}, "η_in_HSE06": 0.33}, {"nucleus": "¹⁷O", "count": 2, "place_Å": "1.85 -2.88 0.00", "from_the_nearest_atom_with_the_most_spin_Å": 3.42, "neighbours": "3 Sn at 2.07 Å", "spin_on_each_atom": {"HSE06": 0.009, "DD-PBE0": 0.009, "r²SCAN": 0.009, "PBEsol": 0.01, "PBEsol on the mesh": 0.01}, "spin_in_its_sphere_in_HSE06": {"p": 0.004}, "isotropic_a_MHz": {"HSE06": -1.93, "DD-PBE0": -1.91, "r²SCAN": -2.09, "PBEsol": -1.59, "PBEsol on the mesh": -1.93}, "core's_part_of_a_in_HSE06_MHz": 0.77, "axial_b_MHz": {"HSE06": -1.22, "DD-PBE0": -1.22, "r²SCAN": -1.42, "PBEsol": -1.33, "PBEsol on the mesh": -1.27}, "principal_values_in_HSE06_MHz": [-4.36, -0.75, -0.67], "axis_of_b_in_HSE06": "-0.51 0.86 0.00", "quadrupole_coupling_eQVzz/h_MHz": {"HSE06": 6.57, "DD-PBE0": 6.55, "r²SCAN": 6.3, "PBEsol": 6.44, "PBEsol on the mesh": 6.4}, "η_in_HSE06": 0.09}], "agreement_between_methods": {"about": "Each is against HSE06. The overlap is 1 − Σ|s − s′|/Σ(|s| + |s′|) over all atoms, and is 1 where their spins are the same. The counts and the mean are over the shells above that have a principal value of 5 MHz or more in HSE06, and the mean is of the changes' sizes, in the principal value whose axis lies nearest to that of HSE06's largest. DD-PBE0 has nearly HSE06's share of exact exchange in this host, so their agreement is little test.", "DD-PBE0": {"overlap_of_the_atoms'_spins": 1.0, "shells_with_the_same_sign_of_a": "6 of 6", "same_strongest_shell": true, "mean_change_in_the_largest_principal_value_percent": 1}, "r²SCAN": {"overlap_of_the_atoms'_spins": 0.99, "shells_with_the_same_sign_of_a": "6 of 6", "same_strongest_shell": true, "mean_change_in_the_largest_principal_value_percent": 18}, "PBEsol": {"overlap_of_the_atoms'_spins": 0.96, "shells_with_the_same_sign_of_a": "6 of 6", "same_strongest_shell": true, "mean_change_in_the_largest_principal_value_percent": 19}}, "host_crystal": {"space_group": "P4_2/mnm", "primitive_cell_Å": ["0.0000 0.0000 3.2007", "4.7596 0.0000 0.0000", "0.0000 4.7596 0.0000"], "supercell_matrix": [[-2, 2, -1], [2, -1, -2], [-2, -2, 1]], "nearest_image_Å": 12.4}, "run_times": ["a rough start in PBEsol or PBEsol+U, an HSE06 relaxation, and the couplings in HSE06 and then in the three other methods, and in PBEsol on a mesh, in VASP (120 atoms): 13,946 s on 16 vCPUs (AMD EPYC)."]}